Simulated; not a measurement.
{"formula": "La2S3", "space_group": "Pnma", "property": "the elastic constants, and the bulk, shear and Young's moduli, in a hybrid", "method": {"name": "small strains in a hybrid, starting from the crystal as relaxed in HSEsol", "program": "dft", "run_in": "HSEsol", "as_run": ["The DFT code strained the relaxed crystal in HSEsol. Its stresses are corrected for a coarse k-mesh by runs of r²SCAN."], "in_general": "The crystal is strained slightly along each independent direction, in the hybrid that relaxed it and its own magnetic order. Each cell's atoms are relaxed on a coarse k-mesh, and r²SCAN's change of stress on a fine one corrects for that, except in a magnetic or correlated insulator, or where a strain nearly closes r²SCAN's gap. The moduli are Hill's means at 0 K. The DFT code relaxes the crystal and each strained cell's atoms, and gives the stresses. Our own scripts combine them and fit the constants."}, "notes": ["The DFT code strained the relaxed crystal in HSEsol. Its stresses are corrected for a coarse k-mesh by runs of r²SCAN."], "values": {"bulk_modulus_in_GPa": 80, "shear_modulus_in_GPa": 39, "Young's_modulus_in_GPa": 102}, "structure": {"cell": {"a": 7.514, "b": 4.118, "c": 15.709}, "sites": [["La", "4c", 0.1457, 0.25, 0.2045], ["La", "4c", 0.2643, 0.25, 0.9557], ["S", "4c", 0.0094, 0.25, 0.3899], ["S", "4c", 0.1447, 0.25, 0.7804], ["S", "4c", 0.3716, 0.25, 0.5671]], "relaxed_in": "HSEsol", "starting_structure": "a measured one from the Crystallography Open Database"}, "notes_on_the_results": {"notes": ["Elastic constants in GPa (atoms relaxed under strains of about 1%, x along a and y in the plane of a and b): C₁₁ = 114, C₁₂ = 59.6, C₁₃ = 55.3, C₂₂ = 150, C₂₃ = 54.0, C₃₃ = 124, C₄₄ = 39.5, C₅₅ = 41.0, C₆₆ = 45.6.", "A polycrystal, by Hill's mean: bulk modulus 80.1 GPa, shear modulus 39.4 GPa, Young's modulus 102 GPa, Poisson's ratio 0.29.", "Held at HSEsol's lattice and not its own, and with its atoms relaxed, r²SCAN gives a bulk modulus of 87.0 GPa and a shear modulus of 39.8 GPa."]}, "run_times": {"this_calculation": ["r²SCAN relaxation in a fixed cell for the elastic constants, 7 runs (20 atoms, 40 k-points): from 15 s (5 steps) to 45 s (4 steps) on 16 vCPUs, summing to 2.6 min.", "HSEsol relaxation in a fixed cell for the elastic constants, 6 runs (20 atoms, 18 k-points, 3 steps): 3.5 to 10 min each on 16 vCPUs, summing to 35 min.", "r²SCAN single point for the elastic constants, 12 runs (20 atoms): from 9 s (18 k-points) to 24 s (40 k-points) on 4 vCPUs (AMD EPYC), summing to 3.2 min.", "Together these used 10 vCPU-hours."]}}